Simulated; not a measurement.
{"formula": "LiBeAs", "space_group": "P4/nmm", "property": "spin–orbit splittings at the band edges", "method": {"name": "r²SCAN with spin–orbit coupling", "program": "dft", "known_error": "In our tests on 11 semiconductors with no atom heavier than tellurium, r²SCAN's split-off energies were typically 5% under the measured ones (in Carrier and Wei, arXiv:cond-mat/0403409), while its gaps are usually too narrow, and its spin splittings have had only one test against measurement (Sakano et al., arXiv:1205.3005)."}, "notes": ["The bands, and so the gap, were made self-consistent with spin–orbit coupling, with no atom moved.", "The crystal has an inversion, which with time reversal keeps every level twofold, so no band's spins are split.", "The remaining notes are on the crystal's structure and ground state.", "The gap in r²SCAN is typically 20 to 30% too narrow, by our tests."], "caution": "The crystal's structure or ground state is in some doubt; see the notes after the results.", "structure": {"origin_choice": 2, "cell": {"a": 3.738, "c": 6.193}, "sites": [["Li", "2c", 0.25, 0.25, 0.3494], ["Be", "2a", 0.75, 0.25, 0], ["As", "2c", 0.25, 0.25, 0.7776]], "relaxed_in": "r²SCAN", "starting_structure": "a measured one from the Crystallography Open Database"}, "values": {"r²SCAN_gap_without_the_coupling_eV": 1.42, "r²SCAN_gap_with_the_coupling_eV": 1.33, "valence_top_at": "Γ", "conduction_bottom_at": "Z", "valence_spin_splitting_meV": 0, "valence_spin_splitting_coefficient_α_eV_Å": 0, "conduction_spin_splitting_meV": 0, "conduction_spin_splitting_coefficient_α_eV_Å": 0}, "ground_state": {"method": "r²SCAN", "program": "dft", "energy_above_hull_meV_per_atom": 0, "magnetic_order": "none"}, "notes_on_the_results": {"notes": ["Without the coupling, neither edge is a threefold level that lies clear of the other bands, so no split-off energy is given.", "The remaining notes are on the crystal's structure and ground state.", "Learned potentials relaxed some other structures of this formula and put them higher, and DFT didn't calculate them, so one may still be lower."]}, "run_times": {"this_property": ["r²SCAN+SOC single point with band energies (6 atoms, 100 k-points, with a search for the band edges over many further k-points): 4 s on 16 vCPUs (AMD EPYC)."]}}